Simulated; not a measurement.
{"film": "amorphous CaMgSi₂O₆", "guest": "Rh", "charge": "+1", "method": "Plane-wave PAW DFT in our DFT code, at Γ, in fixed periodic cells with one added atom of the guest. Many starts were proposed by a learned potential, and r²SCAN found every structure here, with a cutoff of 330 eV, coarse grids and a held total spin. Energies are single points at those structures, with a free spin and the program's search for lower electronic states, in r²SCAN, r²SCAN+rVV10 and PBEsol at 570 eV, and in HSE06 and DD-PBE0 at 510 eV. (The cutoffs are smooth, and the program's warnings quote their upper ends, 10% higher.) Another method may prefer another site, spin or path than r²SCAN's. DD-PBE0 is PBE0 with 1/ε∞ of exact exchange, here 0.38. A full shell with a wide gap was tested for a magnetic state only in r²SCAN. There is no spin–orbit coupling, and no thermal or zero-point term. A cell's highest filled and lowest empty Kohn–Sham levels are given where they lie at the guest, shifted for its images, which can put them outside the gap.", "cells": "The film is modelled by 6 periodic cells, with no surface, which were chosen from 8 for a low energy, a wide gap and few dangling bonds. First the learned potential PET-MAD-S 1.6 quenched them from the melt at a median rate of about 70 K/ps, with springs to keep hot anions from pairing. r²SCAN, in an earlier build of our DFT code, then aged each by keeping whichever of over 100 local disturbances lowered it, and r²SCAN+rVV10 relaxed it to zero stress. This record uses 2 of them.", "check_against_measurements": "This film and charge haven't been checked. In the method's main check, which it missed, singly charged ions' barriers in SiO₂ and As₂Se₃ were about a quarter too low. Six looser comparisons were from 56% too low to 31% too high, and four disputed or doubtful measurements were missed by factors of 2 to 9.", "known_errors": "Cells' barriers scatter by a median 21% of their mean. A missed chain leaves a barrier too high, and a missed site too low. Searched twice as hard from another seed, 11 barriers under 2.8 eV moved by a mean of 7% (37% at worst). Higher ones are usually too high: 11 moved by a mean of 12% (39% at worst), mostly downwards. The RPA, at r²SCAN's structures, differed from 113 full shells' barriers by a mean of 4%, and VASP's r²SCAN from 14 barriers by 1%. In cells four times as large, 9 barriers at charge +1 moved by a mean of 1.4%, and 3 other saddles weren't found again. Real films have rarer and deeper traps, and other defects, than a few small cells do.", "film_alone": {"atoms_in_a_cell": {"Ca": 11, "Mg": 11, "O": 66, "Si": 22}, "density_g_per_cm3": 2.88, "r²SCAN_permittivity_at_Γ_as_a_median_of_three_cells": {"static": 7.91, "optical": 2.63}, "gap_at_Γ_eV": {"r²SCAN": 4.8, "r²SCAN+rVV10": 4.7, "PBEsol": 4.13, "HSE06": 5.9, "DD-PBE0": 7.95}}, "definitions": "A cell's barrier is the highest top on the lowest chain of hops found that takes the guest from its lowest site to a site at least 10 Å away, and counts from the lowest site. The search, in r²SCAN, pulled the guest from the low sites in many directions, ran elastic bands between some of them, converged the saddles that mattered, and relaxed to both sides of each. The other methods were run only at the first site and r²SCAN's one or two highest tops, so they can miss their own highest. It's that atom's own barrier, with no field and no other defect. The charge is the whole cell's, and the barrier has no correction for its images. The film's strain energy is that of its atoms as they stand, with the guest taken away, over the untouched film. Its lasting change compares the last site with the first, each emptied and relaxed. Two of the film's atoms count as bonded up to 0.33 Å over their covalent radii's sum, unless both are Si, Ge, B or P and they share two or more N, O or C neighbours. A bond is listed as broken or made only if their distance also changes by over 0.5 Å, and a metal's contacts with metals, Si or Ge aren't listed.", "this_charge's_mean_energy_over_the_stablest_at_mid-gap_eV": {"r²SCAN": 0.0, "HSE06": 0.03}, "methods_spread_percent_of_r²SCAN's": 7, "methods_agree_on_the_cells'_order": true, "rates": {"about": "log₁₀ of the rate a second of such a move, from each method's mean barrier, with an assumed prefactor of 10¹³ a second, no field, and the film and the charge unchanged. An error of 0.2 eV is 1.5 powers of ten at 400 °C.", "100 °C": {"r²SCAN": -12.3, "r²SCAN+rVV10": -12.7, "PBEsol": -10.8, "HSE06": -12.3, "DD-PBE0": -12.5, "r²SCAN's_slowest_and_fastest_cells": [-12.9, -11.7]}, "400 °C": {"r²SCAN": -1.0, "r²SCAN+rVV10": -1.2, "PBEsol": -0.2, "HSE06": -1.0, "DD-PBE0": -1.2, "r²SCAN's_slowest_and_fastest_cells": [-1.4, -0.7]}}, "by_cell": {"cell 2": {"search": "26 paths that a learned potential proposed, 1503 pulls (25 of them drawing together atoms of the film that had lost a bond) and 51 bands met 621 sites and 195 converged saddles, in 56,243 force calls, of which the last 7,547 gained little or nothing. It had gone on from a lower site that was found after it first ended.", "r²SCAN": {"lowest_site": {"film's_bonds_changed": {"broken": {"Ca–O": 1, "Mg–O": 5, "Si–O": 2}, "made": {"Ca–O": 1, "Mg–O": 5, "Si–O": 1}}, "neighbours_Å": "O 2.06, O 2.12, O 2.14, O 2.27, Ca 2.80", "guest's_Bader_charge_e": 0.51, "cell's_moment_μB": 0, "highest_filled_level": {"over_the_film's_valence_edge_eV": 2.21, "share_on_the_guest": 0.83}, "film's_strain_energy_eV": 2.2}, "highest_top": {"distance_from_the_lowest_site_Å": 2.2, "film's_bonds_changed_since_then": {"broken": {"Mg–O": 3, "Si–O": 1}, "made": {"Ca–O": 1, "Mg–O": 2, "Si–O": 1}}, "neighbours_Å": "O 2.08, O 2.15, O 2.16, O 2.29, Mg 2.59, Ca 2.63, Ca 3.02", "guest's_Bader_charge_e": 0.45, "cell's_moment_μB": 0.0, "guest's_Hirshfeld_moment_μB": 0.02, "highest_filled_level": {"over_the_film's_valence_edge_eV": 1.83, "share_on_the_guest": 0.71}, "lowest_empty_level": {"over_the_film's_valence_edge_eV": 3.48, "share_on_the_guest": 0.68}, "film's_strain_energy_eV": 1.77}, "hops": [{"top_eV": 1.38, "neighbours_at_the_top_Å": "O 2.07, O 2.12, O 2.14, O 2.28", "next_site_eV": 0.29, "neighbours_there_Å": "O 2.07, O 2.09, O 2.21, O 2.25", "guest_moves_Å": 0.1, "film's_largest_move_Å": 1.4, "lesser_sites_passed": 1}, {"top_eV": 1.92, "neighbours_at_the_top_Å": "O 2.08, O 2.15, O 2.16, O 2.29, Mg 2.59, Ca 2.63, Ca 3.02", "next_site_eV": 0.93, "neighbours_there_Å": "O 2.11, O 2.11, O 2.12, O 2.14, Mg 2.57, Ca 2.76, Ca 2.79", "guest_moves_Å": 2.7, "film's_largest_move_Å": 2.2, "lesser_sites_passed": 1}, {"top_eV": 1.85, "next_site_eV": 0.74, "guest_moves_Å": 2.7, "film's_largest_move_Å": 1.1, "lesser_sites_passed": 3}, {"top_eV": 1.15, "neighbours_at_the_top_Å": "O 1.95, O 2.10, O 2.37, O 2.67, Ca 2.81", "next_site_eV": 0.62, "neighbours_there_Å": "O 2.03, O 2.18, O 2.19, O 2.20, Ca 3.03", "guest_moves_Å": 1.8, "film's_largest_move_Å": 0.7, "lesser_sites_passed": 1}, {"top_eV": 1.56, "neighbours_at_the_top_Å": "O 2.04, O 2.20, O 2.45, O 2.52, Ca 2.78", "next_site_eV": 0.97, "guest_moves_Å": 6.0, "film's_largest_move_Å": 1.9, "lesser_sites_passed": 7}, {"neighbours_at_the_top_Å": "O 2.04, O 2.09, O 2.25, O 2.43, O 2.67, Ca 2.81, Ca 2.85, Ca 2.98", "next_site_eV": 0.8, "neighbours_there_Å": "O 2.08, O 2.08, O 2.10, O 2.11, Si 2.43, Mg 2.64, Ca 2.80", "guest_moves_Å": 1.5, "film's_largest_move_Å": 0.7}], "film's_bonds_changed_at_the_end": {"broken": {"Ca–O": 1, "Mg–O": 5, "Si–O": 1}, "made": {"Ca–O": 1, "Mg–O": 4, "Si–O": 2}}, "lasting_change_in_the_film_eV": -1.06}}}, "doubts": ["Some of these results are doubtful; see the notes after them."], "notes_on_the_results": {"doubts": ["In cell 2 the single points put the barrier far from the search's own, so an electronic state probably differs."]}, "run_times": ["further relaxations at one charge, in r²SCAN at the searches' cutoff, in our DFT code, 2 runs (111 atoms): 97 to 170 s each on one H100.", "a stretch of the search for hops, in r²SCAN at the searches' cutoff, in our DFT code, 6 runs (111 atoms): 410 to 2,388 s each on one H100.", "single points in r²SCAN, with the search for lower states, in our DFT code, 7 runs (110 to 111 atoms): 68 to 2,140 s each on 8 vCPUs (AMD EPYC 9755).", "single points in r²SCAN, then r²SCAN+rVV10, then PBEsol, with the search for lower states, in our DFT code, 6 runs (111 atoms): 206 to 1,006 s each on 8 vCPUs (AMD EPYC 9755).", "single points in HSE06, then DD-PBE0, with the search for lower states, in our DFT code, 6 runs (111 atoms): 34 to 98 s each on one H100.", "relaxations of the film with the guest taken out, in r²SCAN at the searches' cutoff, in our DFT code, 3 runs (110 atoms): 175 to 294 s each on 4 vCPUs (AMD EPYC 9755).", "searches for saddles and their ends with a learned potential, and not DFT, 4 runs (111 atoms): 499 to 872 s each on one shared H100.", "saddles from proposed paths, in r²SCAN at the searches' cutoff, in our DFT code, 2 runs (111 atoms): 318 to 394 s each on one H100.", "bands that could complete a lower chain, in r²SCAN at the searches' cutoff, in our DFT code (111 atoms): 51 s on one H100."]}